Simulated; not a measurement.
{"film": "organosilicate glass (SiCOH) with one methyl group to three Si", "guest": "K", "charge": "+1", "method": "Plane-wave PAW DFT in our DFT code, at Γ, in fixed periodic cells with one added atom of the guest. Many starts were proposed by a learned potential, and r²SCAN found every structure here, with a cutoff of 330 eV, coarse grids and a held total spin. Energies are single points at those structures, with a free spin and the program's search for lower electronic states, in r²SCAN, r²SCAN+rVV10 and PBEsol at 570 eV, and in HSE06 and DD-PBE0 at 510 eV. (The cutoffs are smooth, and the program's warnings quote their upper ends, 10% higher.) Another method may prefer another site, spin or path than r²SCAN's. DD-PBE0 is PBE0 with 1/ε∞ of exact exchange, here 0.48. A full shell with a wide gap was tested for a magnetic state only in r²SCAN. There is no spin–orbit coupling, and no thermal or zero-point term. A cell's highest filled and lowest empty Kohn–Sham levels are given where they lie at the guest, shifted for its images, which can put them outside the gap.", "cells": "The film is modelled by 5 periodic cells, with no surface, which were chosen from 12 for a low energy and a wide gap. Each was built from chosen groups, with no dangling bond, by Wooten, Winer and Weaire's bond switching on our own rough springs, at a chosen 1.72 g/cm³, so its chemistry is assumed, and a deposited film has more defects. The learned potential PET-MAD-S 1.6 then relaxed each, with or without a brief anneal, and kept whichever of 60 or more local disturbances lowered it, and r²SCAN+rVV10 relaxed it to zero stress. This record uses 3 of them.", "check_against_measurements": "This film and charge haven't been checked. In the method's main check, which it missed, singly charged ions' barriers in SiO₂ and As₂Se₃ were about a quarter too low. Six looser comparisons were from 56% too low to 31% too high, and four disputed or doubtful measurements were missed by factors of 2 to 9.", "known_errors": "Cells' barriers scatter by a median 21% of their mean. A missed chain leaves a barrier too high, and a missed site too low. Searched twice as hard from another seed, 11 barriers under 2.8 eV moved by a mean of 7% (37% at worst). Higher ones are usually too high: 11 moved by a mean of 12% (39% at worst), mostly downwards. The RPA, at r²SCAN's structures, differed from 113 full shells' barriers by a mean of 4%, and VASP's r²SCAN from 14 barriers by 1%. In cells four times as large, 9 barriers at charge +1 moved by a mean of 1.4%, and 3 other saddles weren't found again. Real films have rarer and deeper traps, and other defects, than a few small cells do.", "film_alone": {"atoms_in_a_cell": {"Si": 30, "C": 10, "O": 55, "H": 30}, "density_g_per_cm3": 1.79, "r²SCAN_permittivity_at_Γ_as_a_median_of_three_cells": {"static": 3.27, "optical": 2.07}, "gap_at_Γ_eV": {"r²SCAN": 6.36, "r²SCAN+rVV10": 6.22, "PBEsol": 5.68, "HSE06": 7.25, "DD-PBE0": 10.12}}, "definitions": "A cell's barrier is the highest top on the lowest chain of hops found that takes the guest from its lowest site to a site at least 10 Å away, and counts from the lowest site. The search, in r²SCAN, pulled the guest from the low sites in many directions, ran elastic bands between some of them, converged the saddles that mattered, and relaxed to both sides of each. The other methods were run only at the first site and r²SCAN's one or two highest tops, so they can miss their own highest. It's that atom's own barrier, with no field and no other defect. The charge is the whole cell's, and the barrier has no correction for its images. The film's strain energy is that of its atoms as they stand, with the guest taken away, over the untouched film. Its lasting change compares the last site with the first, each emptied and relaxed. Two of the film's atoms count as bonded up to 0.33 Å over their covalent radii's sum, unless both are Si, Ge, B or P and they share two or more N, O or C neighbours. A bond is listed as broken or made only if their distance also changes by over 0.5 Å, and a metal's contacts with metals, Si or Ge aren't listed.", "this_charge's_mean_energy_over_the_stablest_at_mid-gap_eV": {"r²SCAN": 0.0, "HSE06": 0.0}, "mean_barrier_eV": {"r²SCAN": 0.52, "r²SCAN+rVV10": 0.53, "PBEsol": 0.5, "HSE06": 0.52, "DD-PBE0": 0.5}, "methods_spread_percent_of_r²SCAN's": 6, "methods_agree_on_the_cells'_order": true, "rates": {"about": "log₁₀ of the rate a second of such a move, from each method's mean barrier, with an assumed prefactor of 10¹³ a second, no field, and the film and the charge unchanged. An error of 0.2 eV is 1.5 powers of ten at 400 °C.", "100 °C": {"r²SCAN": 6.0, "r²SCAN+rVV10": 5.8, "PBEsol": 6.2, "HSE06": 6.0, "DD-PBE0": 6.2, "r²SCAN's_slowest_and_fastest_cells": [5.3, 7.2]}, "400 °C": {"r²SCAN": 9.1, "r²SCAN+rVV10": 9.0, "PBEsol": 9.3, "HSE06": 9.1, "DD-PBE0": 9.3, "r²SCAN's_slowest_and_fastest_cells": [8.7, 9.8]}}, "by_cell": {"cell 1": {"search": "156 pulls and 7 bands met 62 sites and 19 converged saddles, in 5,923 force calls, of which the last 3,827 gained little or nothing.", "barrier_eV": {"r²SCAN": 0.57, "r²SCAN+rVV10": 0.58, "PBEsol": 0.57, "HSE06": 0.58, "DD-PBE0": 0.55, "RPA on r²SCAN's orbitals, at Γ only, with a screening cutoff of 400 eV": 0.58}, "r²SCAN": {"lowest_site": {"film's_bonds_changed": "none", "neighbours_Å": "O 2.76, O 2.88, O 2.88, O 3.03", "guest's_Bader_charge_e": 0.93, "cell's_moment_μB": 0, "film's_strain_energy_eV": 0.23, "atoms_within_3.6_Å_of_the_guest_xyz": "O 2.03 -0.30 -1.85; O -1.61 -2.33 0.53; O 0.39 -1.92 2.11; O 0.80 2.90 0.32; H -2.86 -0.28 -1.36; H -1.82 -1.40 -2.28; H -1.53 2.10 2.26; Si 2.59 -1.78 -1.50; O 3.02 -1.73 0.06; O 1.34 -2.78 -1.69; O 1.90 2.26 -1.95; C -2.78 -1.30 -1.76; Si -0.98 -2.84 1.95"}, "highest_top": {"distance_from_the_lowest_site_Å": 6.6, "film's_bonds_changed_since_then": "none", "neighbours_Å": "O 2.68, H 2.83, H 2.89, O 3.25", "guest's_Bader_charge_e": 0.93, "cell's_moment_μB": 0, "film's_strain_energy_eV": 0.23, "atoms_within_3.6_Å_of_the_guest_xyz": "O -1.30 -1.17 -2.03; H 1.87 -1.03 1.85; H 1.06 0.34 2.67; H 2.43 -2.03 -0.25; H 3.16 -0.41 -0.03; C 1.46 -0.67 2.79; O -1.90 1.31 -2.28; O -1.11 -1.86 2.55; O 1.20 -1.26 -2.89; Si -2.58 -0.15 -2.21; Si -0.23 -2.01 -2.96"}, "hops": [{"top_eV": 0.44, "neighbours_at_the_top_Å": "H 2.56, O 2.63, O 2.65, H 2.73, O 2.86", "next_site_eV": 0.28, "neighbours_there_Å": "O 2.81, H 2.82, O 2.85, H 2.87, H 2.89, O 2.90, O 2.98, O 3.22", "guest_moves_Å": 5.3, "film's_largest_move_Å": 2.0, "lesser_sites_passed": 1}, {"top_eV": 0.44, "neighbours_at_the_top_Å": "H 2.55, O 2.63, O 2.66, H 2.74, O 2.84", "next_site_eV": 0.0, "neighbours_there_Å": "O 2.76, O 2.88, O 2.88, O 3.04", "guest_moves_Å": 5.3, "film's_largest_move_Å": 2.0, "lesser_sites_passed": 2}, {"top_eV": 0.55, "top_is": "the highest point of a pull or a band, as no saddle converged", "neighbours_at_the_top_Å": "H 2.53, O 2.67, H 2.67, H 2.80, O 3.12", "next_site_eV": 0.42, "neighbours_there_Å": "H 2.65, H 2.68, O 2.77, H 2.78, O 2.91, O 2.91, H 2.92, O 3.15", "guest_moves_Å": 5.5, "film's_largest_move_Å": 2.1, "lesser_sites_passed": 1}, {"top_eV": 0.56, "neighbours_at_the_top_Å": "H 2.43, H 2.63, O 2.68, H 2.73, O 2.75, O 3.07", "next_site_eV": 0.42, "neighbours_there_Å": "H 2.65, H 2.69, O 2.78, H 2.78, O 2.90, H 2.91, O 2.91, O 3.14", "guest_moves_Å": 0.0, "film's_largest_move_Å": 1.8}, {"top_eV": 0.56, "neighbours_at_the_top_Å": "H 2.53, O 2.61, O 2.85", "next_site_eV": 0.34, "neighbours_there_Å": "O 2.69, O 2.92, O 2.97, O 3.02, O 3.28", "guest_moves_Å": 3.4, "film's_largest_move_Å": 2.0}, {"top_eV": 0.57, "neighbours_at_the_top_Å": "O 2.68, H 2.83, H 2.89, O 3.25", "next_site_eV": 0.35, "neighbours_there_Å": "O 2.77, O 2.81, O 2.84, O 2.85, O 3.27", "guest_moves_Å": 6.3, "film's_largest_move_Å": 0.3, "lesser_sites_passed": 1}], "film's_bonds_changed_at_the_end": "none", "lasting_change_in_the_film_eV": 0.0}}, "cell 2": {"search": "129 pulls and 8 bands met 50 sites and 24 converged saddles, in 4,541 force calls, of which the last 3,536 gained little or nothing.", "barrier_eV": {"r²SCAN": 0.56, "r²SCAN+rVV10": 0.57, "PBEsol": 0.54, "HSE06": 0.57, "DD-PBE0": 0.54}, "r²SCAN": {"lowest_site": {"film's_bonds_changed": "none", "neighbours_Å": "O 2.82, O 2.83, O 2.86, O 2.86, O 3.10, O 3.29", "guest's_Bader_charge_e": 0.91, "cell's_moment_μB": 0, "film's_strain_energy_eV": 0.29, "atoms_within_3.6_Å_of_the_guest_xyz": "O 2.16 -0.50 1.74; O 1.11 -2.55 0.51; O -2.04 -1.70 1.07; O -0.78 -0.56 -2.70; H -0.89 2.89 0.06; O 1.46 1.97 1.91; H -2.59 1.38 -1.08; O 1.79 -0.48 -2.72; Si 2.73 1.02 1.63; O 3.12 1.28 0.07; Si 2.47 -2.02 1.22; H -1.51 2.64 1.71; O -2.73 -1.63 -1.45; Si -2.39 -2.63 -0.24; C -0.89 3.29 1.08; Si -2.42 -0.54 -2.61"}, "highest_top": {"distance_from_the_lowest_site_Å": 3.7, "film's_bonds_changed_since_then": "none", "neighbours_Å": "O 2.49, O 2.58, H 2.75, O 2.86, O 2.94, O 3.05, O 3.11", "guest's_Bader_charge_e": 0.89, "cell's_moment_μB": 0, "film's_strain_energy_eV": 0.56, "atoms_within_3.6_Å_of_the_guest_xyz": "O 1.39 0.99 -1.81; O -0.40 -1.93 1.67; H -2.01 0.92 1.65; O -2.34 -1.64 0.10; O 1.97 -0.89 2.00; O 1.97 -1.55 -1.74; Si -2.00 -1.59 1.70; O 0.63 3.01 -0.45; H -1.66 1.67 -2.05; Si 0.71 2.47 -1.99; C -2.33 0.12 2.32; Si 2.59 -0.07 -2.05; Si 0.88 -1.90 2.66"}, "hops": [{"top_eV": 0.56, "neighbours_at_the_top_Å": "O 2.49, O 2.58, H 2.75, O 2.86, O 2.94, O 3.05, O 3.11", "next_site_eV": 0.24, "neighbours_there_Å": "O 2.69, O 2.73, H 2.79, O 2.85, O 2.91, O 2.98, O 3.17, O 3.17", "guest_moves_Å": 5.5, "film's_largest_move_Å": 1.8, "lesser_sites_passed": 2}, {"top_eV": 0.55, "neighbours_at_the_top_Å": "H 2.67, H 2.72, O 2.77, O 3.05, O 3.09", "next_site_eV": 0.0, "neighbours_there_Å": "O 2.83, O 2.84, O 2.85, O 2.90, O 3.12, O 3.25", "guest_moves_Å": 7.8, "film's_largest_move_Å": 0.5, "lesser_sites_passed": 2}], "film's_bonds_changed_at_the_end": "none", "lasting_change_in_the_film_eV": 0.0}}, "cell 3": {"search": "193 pulls and 5 bands met 32 sites and 13 converged saddles, in 4,990 force calls, of which the last 3,702 gained little or nothing.", "barrier_eV": {"r²SCAN": 0.43, "r²SCAN+rVV10": 0.43, "PBEsol": 0.4, "HSE06": 0.42, "DD-PBE0": 0.41}, "r²SCAN": {"lowest_site": {"film's_bonds_changed": "none", "neighbours_Å": "O 2.74, O 2.78, O 2.87, H 2.89, O 2.93, O 3.24", "guest's_Bader_charge_e": 0.91, "cell's_moment_μB": 0, "film's_strain_energy_eV": 0.26, "atoms_within_3.6_Å_of_the_guest_xyz": "O 0.77 2.61 -0.35; O -1.91 -0.74 1.89; O 2.22 0.90 -1.58; H -2.51 -0.26 -1.42; O 0.51 -0.35 2.86; H -1.37 0.55 -2.54; H -1.26 -2.20 -1.66; H 0.50 -2.53 -1.64; O -1.83 2.65 -0.31; C -2.39 0.54 -2.16; Si -0.78 -1.36 2.90; Si 2.26 2.38 -0.92; C -0.47 -2.83 -2.05; O -0.26 -2.76 2.28"}, "highest_top": {"distance_from_the_lowest_site_Å": 8.2, "film's_bonds_changed_since_then": "none", "neighbours_Å": "H 2.58, H 2.65, O 2.79, O 2.84, O 3.05, O 3.16", "guest's_Bader_charge_e": 0.91, "cell's_moment_μB": 0, "film's_strain_energy_eV": 0.35, "atoms_within_3.6_Å_of_the_guest_xyz": "H 0.99 2.15 1.04; H 0.00 2.23 -1.44; O -2.20 -1.71 -0.11; O 2.78 -0.57 -0.09; O -0.78 -2.18 1.98; O 1.77 -1.76 1.94; O -2.66 0.00 -2.08; Si -1.57 -2.93 0.79; C 0.63 3.17 1.09; Si 2.72 -2.02 0.65; Si -2.59 -1.57 -1.68; O -1.31 -2.14 -2.48; O 2.62 0.81 -2.28; C -0.57 2.80 -2.17"}, "hops": [{"top_eV": 0.11, "neighbours_at_the_top_Å": "O 2.67, O 2.73, O 2.77, O 3.19", "next_site_eV": 0.05, "neighbours_there_Å": "O 2.77, O 2.81, O 2.81, O 2.83, O 2.87, O 2.93, O 3.27", "guest_moves_Å": 2.9, "film's_largest_move_Å": 0.5}, {"top_eV": 0.3, "neighbours_at_the_top_Å": "O 2.57, H 2.70, O 2.71, H 2.72, O 2.75, O 3.02, O 3.14, O 3.24", "next_site_eV": 0.24, "neighbours_there_Å": "H 2.62, O 2.67, H 2.68, H 2.70, O 2.73, O 2.79, O 2.92, O 3.06, O 3.10", "guest_moves_Å": 3.3, "film's_largest_move_Å": 0.9}, {"top_eV": 0.34, "neighbours_at_the_top_Å": "H 2.63, O 2.64, O 2.64, O 2.75, H 2.76, H 2.76", "next_site_eV": 0.28, "neighbours_there_Å": "H 2.69, O 2.69, O 2.73, O 2.84, O 2.98, O 3.22", "guest_moves_Å": 1.9, "film's_largest_move_Å": 0.6}, {"top_eV": 0.43, "neighbours_at_the_top_Å": "H 2.58, H 2.65, O 2.79, O 2.84, O 3.05, O 3.16", "next_site_eV": 0.29, "neighbours_there_Å": "H 2.64, H 2.70, H 2.78, O 2.80, O 2.90, O 2.93, O 3.02, O 3.06", "guest_moves_Å": 3.9, "film's_largest_move_Å": 1.0, "lesser_sites_passed": 1}], "film's_bonds_changed_at_the_end": "none", "lasting_change_in_the_film_eV": 0.0}}}, "run_times": ["further relaxations at one charge, in r²SCAN at the searches' cutoff, in our DFT code, 3 runs (126 atoms): 716 to 788 s each on 8 vCPUs (AMD EPYC, Intel Xeon).", "a stretch of the search for hops, in r²SCAN at the searches' cutoff, in our DFT code, 6 runs (126 atoms): 4,932 to 7,398 s each on 8 vCPUs (AMD EPYC, Intel Xeon).", "a stretch of the search for hops, in r²SCAN at the searches' cutoff, in our DFT code (126 atoms): 1,021 s on 16 vCPUs (AMD EPYC).", "single points in r²SCAN, with the search for lower states, in our DFT code, 8 runs (125 to 126 atoms): 103 to 400 s each on 8 vCPUs (AMD EPYC, Intel Xeon).", "single points in r²SCAN, then r²SCAN+rVV10, then PBEsol, with the search for lower states, in our DFT code, 9 runs (126 atoms): 66 to 161 s each on 8 vCPUs (AMD EPYC, Intel Xeon).", "single points in HSE06, then DD-PBE0, with the search for lower states, in our DFT code (126 atoms): 21 s on one H100.", "single points in HSE06, then DD-PBE0, with the search for lower states, in our DFT code, 2 runs (126 atoms): 329 to 445 s each on 16 vCPUs (Intel Xeon).", "relaxations of the film with the guest taken out, in r²SCAN at the searches' cutoff, in our DFT code, 3 runs (125 atoms): 85 to 137 s each on 4 vCPUs (AMD EPYC).", "single point with r²SCAN, then the RPA, in our DFT code, 3 runs (126 atoms): 51 to 52 s each on one H100.", "single points in HSE06, then DD-PBE0, with the search for lower states, in our DFT code, 6 runs (126 atoms): 14 to 18 s each on one H200."]}